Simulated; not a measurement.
{"formula": "YPt2B", "space_group": "P6_222", "property": "electron–phonon coupling and superconductivity", "method": {"name": "An attempt at harmonic phonons and their coupling to the electrons by linear response in PBEsol, with spin–orbit coupling, and then at the isotropic Eliashberg equations, with an assumed μ* of 0.13, the conventional value (arXiv:cond-mat/9604124), which we take at the phonons' root mean square energy", "program": "dft"}, "notes": ["The second relaxation has no spin–orbit coupling.", "It's in PBEsol since we don't run r²SCAN's linear response with spin–orbit coupling."], "caution": "Some of these results are doubtful; see the notes after them.", "structure": {"cell": {"a": 5.322, "c": 7.963}, "sites": [["Y", "3c", 0.5, 0, 0], ["Pt", "6i", 0.1525, 0.305, 0], ["B", "3d", 0.5, 0, 0.5]], "relaxed_in": "r²SCAN", "starting_structure": "a calculated one from the Materials Project"}, "values": {"electron_phonon_coupling_lambda": null, "superconducting_temperature_K": null}, "ground_state": {"method": "r²SCAN", "program": "dft", "energy_above_hull_meV_per_atom": 0, "magnetic_order": "none"}, "notes_on_the_results": {"notes": ["No value is given. It is a semimetal or a poor metal, with a plasma energy of 1.3 eV in PBEsol, whose few carriers depend too much on the functional and the mesh.", "The run's numbers follow all the same. They may be far off.", "The DFT code relaxed the crystal again in PBEsol, where its volume is 2.1% smaller. Linear response gave its harmonic phonons and their coupling to the electrons, with spin–orbit coupling, on a mesh that stands for a supercell 16 Å wide. The electrons' smearing of 0.4 eV, with which the phonons were calculated, can hide a weak charge-density wave. For the sums over the Fermi surface, the phonons and their coupling were interpolated onto a much denser mesh.", "Coupling: λ = 0.11, with 0.19 states per eV per atom at PBEsol's Fermi level. The density of states is averaged over much less than 0.1 eV, and a mean over that range differs from it. The phonons that couple have a logarithmic mean of 15.5 meV and a root mean square of 31.9 meV, so λ⟨ω²⟩ = 109 meV². That product goes inversely as the mass of the atoms that move, so it weighs light atoms most, and compares the strength of scattering only between crystals of like masses. The highest phonon is 89.2 meV.", "Phonons under 14.3 meV give half of λ. By wavevector, the 15% of the zone that couples most strongly gives half. The three lowest of the 36 branches give 13%. By the atoms that move, Y gives 0.02, Pt gives 0.07 and B gives 0.02.", "Transition: the isotropic Eliashberg equations give none down to 0.1 K with an assumed repulsion of μ* = 0.13, or even 0.10.", "The coupling makes the electrons 1 + λ = 1.11 times as heavy, and with that their heat capacity over the temperature is γ = 1.95 mJ/(mol K²) per formula unit. The bands alone give a plasma energy of E = 1.3 eV and a Fermi speed of v = 0.23 × 10⁶ m/s, in the mean over directions. With no isotropic transition, no gap, penetration depth or coherence length is given.", "With an eighth of the points on the mesh for the Fermi surface, λ comes out 4% higher. The full mesh's density of states is within 3% of the converged one. The phonons' own mesh wasn't refined. At q = (0.5, 0, 0) and q = (0.5, 0, 0.5) in the reciprocal axes of the cell that is given, where a distortion would double the primitive cell, the phonons are merely interpolated, so an instability there could be missed."], "on_the_method": {"known_error": "In our tests on 11 heavy superconductors it gave 0.4 to 3.4 times the measured transition temperatures, and typically 0.8 times. Those runs had passed the checks that this one failed."}}, "run_times": {"this_property": ["PBEsol single point, 2 runs (12 atoms): 7 s (75 k-points) and 17 s (700 k-points) on 4 vCPUs (AMD EPYC).", "PBEsol relaxation (12 atoms, 245 k-points, 5 steps): 15 s on 4 vCPUs (AMD EPYC).", "PBEsol+SOC DFPT electron–phonon coupling with its ground state, Boltzmann resistivity and Eliashberg equations (12 atoms, 144 k-points, 18-point q-mesh, 3,888-point fine k- and q-mesh): 74 min on 60 vCPUs (Intel Xeon).", "Together these used 74 vCPU-hours."]}}